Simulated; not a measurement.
{"material": "AlN with Zn on 25% of the cation sites and Ge on 25% of the cation sites, stress-free", "series": ["AlN with 12 Zn on cation sites and 12 X on cation sites, in a cell of 48 formula units, stress-free: the element X changes", "AlN with 12 X on cation sites and 12 Ge on cation sites, in a cell of 48 formula units, stress-free: the element X changes", "AlN with n Zn on cation sites and n Ge on cation sites, in a cell of 48 formula units, stress-free: the number n changes"], "method": "Plane-wave PAW DFT in our DFT code, with static nuclei, in a neutral periodic cell of 48 formula units, Al24Zn12Ge12N48. Structures were searched with the learned potential PET-MAD, which also proposed the steps, and relaxed on r²SCAN+rVV10's forces at the k-point (¼, ¼, ¼). Values in r²SCAN, PBEsol and LDA are each relaxed again in that functional, on its own lattice, and HSE06's are single points on the r²SCAN+rVV10 structures. Energies, gaps and charges are taken on four k-points that include Γ, after a search for lower electronic states, which also tries spin in the main method, and in the others if the gap is narrow. A gap is between the last filled and the first empty level there, a defect's included. The smooth cutoff is centred at 570 eV, or 510 eV in HSE06. The cell's size and c/a are free, and it keeps its hexagonal shape. The cations are in one fixed quasi-random arrangement. Coordinations are Hoppe's effective ones, with their weighted bond lengths. The dopants' and vacancies' sites aren't searched again in the reversed state, so it can differ in energy. Uniform reversal is a climbing elastic band on which the columns of atoms along c are held in step. The atoms are otherwise free. A barrier is its top over the starting state. That top wasn't tested for a second unstable direction, so a lower way may lie beside it. The polarisation is half the charge that a reversal moves along c, by Berry phases. Those phases, and the images' and the reversed state's energies, are at (¼, ¼, ¼). The steepest slope is the field along c at which the band's own path would run downhill throughout. Nothing is relaxed in a field, so it only estimates the intrinsic coercive field. Real films switch by nuclei and moving walls, at lower fields. The free path holds no atoms, and its barrier depends on the cell's size. It was searched with PET-MAD, on which its way between the saddles rests. The other methods have only the saddle that is highest in the main one.", "known_errors": ["The checks against measurements give mean differences, for r²SCAN+rVV10 unless another method is named. Our marks were set beforehand. A value's is in brackets, and changes between compositions or stresses have to be within 50% of their size, with 80% going the right way.", "The polarisation, against the remanent one of AlScN, AlBN, AlYN, AlGdN, GaScN and ZnMgO films: 7% off on 15 values (mark 10%); the changes are 37% off; 6 of 6 go the right way. This met our marks.", "The steepest slope of a uniform reversal's energy against its polarisation, in stress-free cells, against alloy films' coercive fields: 4.0 times as large on 9 values (mark 50%). This missed our marks. In clamped AlScN it's 6 times. Films switch by nuclei and moving walls.", "That slope's relative changes, against those of coercive fields: the changes are 39% off; 12 of 14 go the right way. This met our marks.", "Barriers have no measured values. Other dopants weren't checked, nor the effects of vacancies.", "VASP's r²SCAN+rVV10 differs by 1% on 6 barriers (of 228 meV per formula unit on average).", "In undoped crystals, on 24 barriers (of 409 meV per formula unit on average), the differences from the RPA are 3% for r²SCAN+rVV10, 4% for r²SCAN, 8% for PBEsol, 4% for LDA and 2% for HSE06.", "The free path is searched twice, the second time harder, and the lower sound one is kept. ", "Our DFT code warns that the Berry phases' mesh is coarse, but 2×2×4 k-points changed 7 polarisations by 0.2% at most.", "Another quasi-random arrangement of the dopants changed 12 uniform barriers by 4% on average, and 19 meV per formula unit at most."], "starting_state": {"r²SCAN+rVV10": {"a_A": 3.143, "c_A": 5.094, "c_over_a": 1.621, "mean_u": 0.3774, "least_and_most_buckling_of_a_column_A": [0.54, 0.7], "volume_per_cation_site_A3": 21.79, "by_element": {"Al": {"coordination": 3.9, "bond_A": 1.887, "bader_charge_e": 2.5}, "Zn": {"coordination": 3.9, "bond_A": 2.012, "bader_charge_e": 1.12}, "Ge": {"coordination": 3.8, "bond_A": 1.865, "bader_charge_e": 2.07}, "N": {"coordination": 3.8, "bond_A": 1.903, "bader_charge_e": -2.05}}}, "gap_eV": {"r²SCAN+rVV10": 1.74, "HSE06": 2.68}}, "uniform_reversal": {"by the layered hexagonal structure": {"motion": "Each buckled layer flattens, and buckles the other way.", "barrier_meV_per_formula_unit": {"r²SCAN+rVV10": 377.1, "r²SCAN": 386.3, "PBEsol": 342.2, "LDA": 350.3, "HSE06": 376.9}, "polarisation_uC_per_cm2": {"r²SCAN+rVV10": 136.1, "r²SCAN": 135.6, "PBEsol": 135.6, "LDA": 138.2}, "steepest_slope_as_a_field_there_and_back_MV_per_cm": {"r²SCAN+rVV10": [42.3, 39.7], "r²SCAN": [42.8, 40.8], "PBEsol": [38.2, 35.8], "LDA": [39.2, 36.9]}, "reversed_state's_energy_meV_per_formula_unit": {"r²SCAN+rVV10": 7.1, "r²SCAN": 7.3, "PBEsol": 6.9, "LDA": 6.8}, "r²SCAN+rVV10": {"anions'_mean_travel_against_the_cations_A": 1.248, "effective_charge_of_an_anion_over_that_travel_e": -2.97, "images": {"charge_switched_uC_per_cm2": [0.0, 6.9, 17.1, 32.6, 56.2, 90.7, 134.9, 180.0, 215.1, 238.9, 254.5, 265.0, 272.2], "energy_meV_per_formula_unit": [0.0, 23.0, 81.7, 164.1, 257.2, 340.9, 377.6, 340.3, 256.5, 164.5, 85.0, 29.0, 7.1], "largest_force_left_eV_per_A": 0.08}}, "top": {"r²SCAN+rVV10": {"a_A": 3.306, "c_A": 4.404, "c_over_a": 1.332, "mean_u": 0.4992, "least_and_most_buckling_of_a_column_A": [-0.01, 0.01], "volume_per_cation_site_A3": 20.84, "by_element": {"Al": {"coordination": 4.2, "bond_A": 1.931, "bader_charge_e": 2.52}, "Zn": {"coordination": 4.1, "bond_A": 2.045, "bader_charge_e": 1.16}, "Ge": {"coordination": 3.9, "bond_A": 1.896, "bader_charge_e": 2.11}, "N": {"coordination": 4.0, "bond_A": 1.94, "bader_charge_e": -2.08}}}, "gap_eV": {"r²SCAN+rVV10": 1.0, "HSE06": 1.87}}}}, "lowest_free_path_found": {"search": "PET-MAD relaxed 10 paths, towards 1 reversed state. The one that was kept, by its r²SCAN+rVV10 top, began as the route by the layered hexagonal structure, taken by single columns. It has 18 high summits in PET-MAD, of which r²SCAN+rVV10 refined 1.", "barrier_meV_per_formula_unit": {"r²SCAN+rVV10": 104.3, "r²SCAN": 100.8, "PBEsol": 99.2, "LDA": 103.7, "HSE06": 99.7}, "r²SCAN+rVV10": {"barrier_eV_per_cell": 5.01, "barrier_over_the_lowest_uniform_one": 0.28, "columns_at_the_top": {"under a fifth of the way": 5, "on their way": 1, "over four fifths of the way": 18}}, "top": {"r²SCAN+rVV10": {"a_A": 3.157, "c_A": 5.133, "c_over_a": 1.626, "mean_u": 0.5697, "least_and_most_buckling_of_a_column_A": [-0.72, 0.71], "volume_per_cation_site_A3": 22.15, "by_element": {"Al": {"coordination": 3.9, "bond_A": 1.885, "bader_charge_e": 2.5}, "Zn": {"coordination": 3.7, "bond_A": 2.004, "bader_charge_e": 1.11}, "Ge": {"coordination": 3.8, "bond_A": 1.864, "bader_charge_e": 2.08}, "N": {"coordination": 3.7, "bond_A": 1.899, "bader_charge_e": -2.05}}}, "gap_eV": {"r²SCAN+rVV10": 1.76, "HSE06": 2.69}}}, "changes": {"from": "AlN, stress-free", "the barrier to uniform reversal by the layered hexagonal structure, in meV per formula unit": {"r²SCAN+rVV10": 150.9, "r²SCAN": 151.5, "PBEsol": 147.7, "LDA": 156.2, "HSE06": 153.3, "methods_agree_on_the_sign": "yes"}, "the barrier on the lowest free path found, in meV per formula unit": {"r²SCAN+rVV10": 9.3, "r²SCAN": 9.4, "PBEsol": 6.7, "LDA": 7.7, "HSE06": 7.7, "methods_agree_on_the_sign": "yes"}, "the polarisation that reverses by the layered hexagonal structure, in μC/cm²": {"r²SCAN+rVV10": 1.1, "r²SCAN": 0.9, "PBEsol": 1.8, "LDA": 2.2, "methods_agree_on_the_sign": "yes"}}, "r²SCAN+rVV10_structure_at_the_top_by_the_layered_hexagonal_structure": {"cell_A": [[9.918, 0.0, 0.0], [0.0, 11.452, 0.0], [0.0, 0.0, 8.808]], "fractional_positions": {"Al": "0.9997 0.0017 0.9873; 0.1654 0.2487 0.9751; 0.9962 0.0001 0.4510; 0.1657 0.2478 0.4597; 0.0019 0.1654 0.7182; 0.1642 0.4111 0.7154; 0.9969 0.6649 0.2251; 0.0019 0.4992 0.4724; 0.9945 0.6644 0.7141; 0.3367 0.1671 0.2250; 0.5035 0.4138 0.2199; 0.4974 0.2495 0.4892; 0.5000 0.9215 0.2153; 0.5035 0.9215 0.7258; 0.8381 0.2492 0.9581; 0.6710 0.9983 0.4692; 0.8369 0.2462 0.4806; 0.6717 0.1649 0.7150; 0.8352 0.4150 0.7098; 0.6667 0.4955 0.9501; 0.8292 0.9192 0.2097; 0.6629 0.4983 0.4903; 0.8318 0.7561 0.4700; 0.6733 0.6683 0.7238", "Zn": "0.0000 0.1681 0.2191; 0.1689 0.4153 0.2150; 0.1742 0.9209 0.2201; 0.1665 0.9272 0.7194; 0.3314 0.0031 0.9668; 0.3328 0.0033 0.4725; 0.3254 0.1621 0.7129; 0.4989 0.4167 0.7234; 0.3337 0.4943 0.9620; 0.3316 0.6601 0.7249; 0.6672 0.0046 0.9710; 0.8335 0.7509 0.9703", "Ge": "0.0017 0.4973 0.9635; 0.1640 0.7543 0.9564; 0.1626 0.7559 0.4840; 0.4987 0.2507 0.9503; 0.4997 0.7505 0.9559; 0.3317 0.6639 0.2188; 0.3333 0.4925 0.4740; 0.5019 0.7524 0.4852; 0.6628 0.1702 0.2261; 0.8286 0.4181 0.2295; 0.6670 0.6643 0.2182; 0.8354 0.9202 0.7289", "N": "0.9886 0.9967 0.2193; 0.1713 0.2481 0.2146; 0.9988 0.1660 0.4811; 0.1628 0.4177 0.4781; 0.9874 0.0032 0.7174; 0.1580 0.2521 0.7193; 0.9985 0.1661 0.9556; 0.1574 0.4167 0.9511; 0.9855 0.5014 0.2209; 0.1655 0.7338 0.2213; 0.9998 0.6659 0.4682; 0.1548 0.9107 0.4670; 0.9944 0.5009 0.7147; 0.1573 0.7406 0.7191; 0.0054 0.6598 0.9701; 0.1542 0.9088 0.9720; 0.3468 0.0048 0.2174; 0.5076 0.2510 0.2209; 0.3347 0.1804 0.4524; 0.5041 0.4162 0.4547; 0.3455 0.9942 0.7210; 0.5114 0.2459 0.7194; 0.3382 0.1821 0.9850; 0.5092 0.4130 0.9868; 0.3433 0.5044 0.2415; 0.5039 0.7453 0.2219; 0.3343 0.6737 0.4547; 0.5132 0.9067 0.4642; 0.3276 0.4943 0.6934; 0.5104 0.7515 0.7205; 0.3333 0.6737 0.9871; 0.5078 0.9047 0.9755; 0.6671 0.0070 0.2351; 0.8223 0.2584 0.2199; 0.6683 0.1682 0.4712; 0.8318 0.4176 0.4705; 0.6713 0.9992 0.7039; 0.8322 0.2530 0.7178; 0.6672 0.1773 0.9690; 0.8363 0.4191 0.9685; 0.6699 0.5030 0.2207; 0.8267 0.7474 0.2352; 0.6620 0.6639 0.4701; 0.8330 0.9161 0.4675; 0.6781 0.5058 0.7194; 0.8331 0.7531 0.7039; 0.6563 0.6595 0.9704; 0.8375 0.9186 0.9701"}}, "run_times": ["one route's r²SCAN+rVV10 relaxations and elastic bands in our DFT code, with starts and steps from PET-MAD (96 atoms): 757 s on 8 vCPUs (AMD EPYC 9755).", "a search for paths with PET-MAD, and its r²SCAN+rVV10 saddles in our DFT code, 2 runs (96 atoms): 3,225 to 10,972 s each on 16 vCPUs (AMD EPYC 9755, Intel Xeon Platinum 8175M).", "r²SCAN+rVV10 single points in our DFT code, with a search for lower electronic states and Bader charges (96 atoms): 750 s on 8 vCPUs (AMD EPYC 9755).", "the phases, bands and saddle relaxed again in r²SCAN, in our DFT code, with steps from PET-MAD (96 atoms): 548 s on 8 vCPUs (AMD EPYC 9755).", "r²SCAN single points in our DFT code, with a search for lower electronic states (96 atoms): 125 s on 8 vCPUs (AMD EPYC 9755).", "the phases, bands and saddle relaxed again in PBEsol, in our DFT code, with steps from PET-MAD (96 atoms): 623 s on 8 vCPUs (AMD EPYC 9755).", "PBEsol single points in our DFT code, with a search for lower electronic states (96 atoms): 224 s on 8 vCPUs (AMD EPYC 9755).", "the phases, bands and saddle relaxed again in LDA, in our DFT code, with steps from PET-MAD (96 atoms): 488 s on 8 vCPUs (AMD EPYC 9755).", "LDA single points in our DFT code, with a search for lower electronic states (96 atoms): 261 s on 8 vCPUs (AMD EPYC 9755).", "HSE06 single points in our DFT code, with a search for lower electronic states (96 atoms): 62 s on one H100.", "r²SCAN+rVV10 single points in our DFT code, with a search for lower electronic states and Berry phases (96 atoms): 192 s on 8 vCPUs (AMD EPYC 9755).", "r²SCAN single points in our DFT code, with a search for lower electronic states and Berry phases (96 atoms): 193 s on 8 vCPUs (AMD EPYC 9755).", "PBEsol single points in our DFT code, with a search for lower electronic states and Berry phases (96 atoms): 115 s on 8 vCPUs (AMD EPYC 9755).", "LDA single points in our DFT code, with a search for lower electronic states and Berry phases (96 atoms): 192 s on 8 vCPUs (AMD EPYC 9755)."]}